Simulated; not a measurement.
{"formula": "VMo2Si", "space_group": "Ama2", "property": "plasma frequency and Fermi velocity", "method": {"name": "r²SCAN", "program": "The DFT code and BoltzTraP2 26.3.1", "known_error": "In our tests on 28 metals, its plasma frequencies missed the measured ones by 13% in the median and were mostly too high, most of all in the magnets Fe and FeSn, at 1.7 and 2.6 times the measured."}, "notes": ["BoltzTraP2 interpolated the bands from 285 irreducible k-points. The sums over the Fermi surface are at 300 K, without spin–orbit coupling. The plasma frequency is Drude's, unscreened. All electrons are taken to have one mean free path λ, which isn't calculated. Correlations that make electrons heavier are left out."], "values": {"plasma_frequency_eV": 4.29, "rms_fermi_velocity_1e5_m_per_s": 4.64, "resistivity_times_mean_free_path_1e-16_ohm_m2": 12.6, "lowest_plasma_frequency_eV": 4.11, "highest_plasma_frequency_eV": 4.59, "resistivity_times_mean_free_path_along_best_axis_1e-16_ohm_m2": 11.1, "resistivity_times_mean_free_path_along_worst_axis_1e-16_ohm_m2": 13.7}, "structure": {"cell": {"a": 4.867, "b": 6.769, "c": 6.769}, "sites": [["V", "4b", 0.25, 0.125, 0], ["Mo", "4a", 0, 0, 0.3762], ["Mo", "4b", 0.25, 0.3758, 0.251], ["Si", "4b", 0.25, 0.2558, 0.6257]], "relaxed_in": "r²SCAN", "starting_structure": "a calculated one from the Open Quantum Materials Database"}, "ground_state": {"method": "r²SCAN", "program": "dft", "energy_above_hull_meV_per_atom": 0, "magnetic_order": "none"}, "notes_on_the_results": {"notes": ["The plasma frequency is 4.59 eV along a, 4.15 along b and 4.11 along c, with a root mean square of 4.29. On their own k-mesh, these sums have 0.46 states per eV and atom at the Fermi level.", "The resistivity times λ is 11.1 × 10⁻¹⁶ Ω m² along a, 13.4 along b and 13.7 along c, with a harmonic mean of 12.6."]}, "run_times": {"this_property": ["r²SCAN single point with band energies (8 atoms, 384 k-points, bands at 123 k-points): 26 s on 4 vCPUs (AMD EPYC).", "r²SCAN single point with band energies, 2 runs (8 atoms, 384 k-points): 12 s (bands at 285 k-points) and 15 s (bands at 320 k-points) on 16 vCPUs (AMD EPYC).", "BoltzTraP2, band interpolation and Boltzmann transport, 2 runs (8 atoms, 6 bands): 4 s (285 irreducible k-points) and 5 s (123 irreducible k-points) on 4 vCPUs (Intel Xeon).", "Together these used 9.5 vCPU-minutes."]}}